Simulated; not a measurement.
{"formula": "FeZr2S4", "space_group": "Cm", "property": "electronic permittivity and Born charges", "method": {"name": "HSE06 perturbation theory, with the ions held, on the structure from r²SCAN, in its magnetic order and averaged over that order's domains", "program": "dft", "known_error": "In our tests of HSE06 on 15 magnetic insulators, beside four in which it gave no value or didn't finish, the electronic permittivity was typically 6% from the measured one, and no crystal's mean error was much over 10%, except in two compounds of Eu, whose values were 20 and 51% too high."}, "notes": ["The indices and the reflectance, at normal incidence, hold well below the gap and above the vibrations, and the polarisability is by Clausius and Mossotti's relation. A single permittivity is a mean over directions, and the single index and the reflectance follow from the mean electronic permittivity. The principal indices are listed lowest first, and the birefringence is their spread.", "Tensors have x along a and y in the plane of a and b, and a Born tensor is that of the atom at its site's listed position, with a row for each direction of the field. An element's sites are numbered in the structure's order.", "The structure's stability wasn't tested in HSE06.", "The remaining notes are on the crystal's structure and ground state.", "r²SCAN's large moments can open a gap in a chalcogenide or pnictide of Fe, Co or Ni that is really a metal, as FeSe is, though a real gap may also be over twice as wide.", "r²SCAN can choose the wrong magnetic order, or give one to a crystal that really has none.", "r²SCAN puts the magnetic metals Cr, Fe and Co too low in energy beside many of their compounds, so this crystal's energy above the hull may be too high."], "caution": "Some of these results are doubtful; see the notes after them.", "values": {"electronic_permittivity": 16.6, "refractive_index": 4.07, "principal_refractive_indices": [3.05, 4.121, 4.841], "birefringence": 1.791, "reflectance_below_the_gap": 0.367, "electronic_polarisability_Å3_per_formula_unit": 27.9, "electronic_permittivity_tensor": [[11.0, 0, -3.2], [0, 23.4, 0], [-3.2, 0, 15.3]], "born_charges_e": [{"site": "Fe", "mean": -0.12, "tensor": [[1.4, 0, 0.99], [0, -1.77, 0], [1.27, 0, 0.01]]}, {"site": "Zr1", "mean": 5.54, "tensor": [[3.31, 0, -2.83], [0, 6.67, 0], [-2.53, 0, 6.65]]}, {"site": "Zr2", "mean": 2.29, "tensor": [[1.13, 0, -0.05], [0, 4.13, 0], [-0.42, 0, 1.6]]}, {"site": "S1", "mean": -1.86, "tensor": [[-1.14, 0, 1.19], [0, -1.29, 0], [0.51, 0, -3.16]]}, {"site": "S2", "mean": -2.33, "tensor": [[-1.14, 0, 0.27], [0, -4.11, 0], [0.41, 0, -1.74]]}, {"site": "S3", "mean": -1.3, "tensor": [[-1.1, 0, 0.25], [0, -1.9, 0], [0.92, 0, -0.88]]}, {"site": "S4", "mean": -2.22, "tensor": [[-2.45, 0, 0.19], [0, -1.73, 0], [-0.18, 0, -2.47]]}]}, "structure": {"cell": {"a": 13.494, "b": 3.693, "c": 6.325, "beta": 117.74}, "sites": [["Fe", "2a", 0, 0, 0], ["Zr", "2a", 0.1819, 0, 0.859], ["Zr", "2a", 0.6765, 0, 0.3302], ["S", "2a", 0.0573, 0, 0.3978], ["S", "2a", 0.3055, 0, 0.3041], ["S", "2a", 0.5501, 0, 0.8729], ["S", "2a", 0.8042, 0, 0.804]], "relaxed_in": "r²SCAN", "starting_structure": "a calculated one from the Materials Project"}, "ground_state": {"method": "r²SCAN", "program": "dft", "energy_above_hull_meV_per_atom": 25, "magnetic_order": "antiferromagnetic"}, "notes_on_the_results": {"notes": ["Those differ slightly, which adds to the error of any difference between the runs, and can by itself fail a check.", "The field's first k-mesh was too coarse, so HSE06's response is from a finer one.", "Where the gap without exact exchange is narrow or closed, as it is here, HSE06's electronic permittivity can be far off.", "The remaining notes are on the crystal's structure and ground state.", "Learned potentials relaxed some other structures of this formula and put them higher, and DFT didn't calculate them, so one may still be lower.", "A non-collinear magnetic order, of which none was calculated, is likely to be lower."]}, "run_times": {"this_property": ["HSE06 single point (14 atoms, 36 k-points, spin-polarised): 47 s on 16 vCPUs (AMD EPYC).", "HSE06 DFPT permittivity and Born charges with their ground state (14 atoms, 36 k-points, 6×6×6 k-mesh for the field's response in a reduced basis, 2×2×2 k-mesh for the exact exchange in that response, spin-polarised): 1.8 h on 32 vCPUs (AMD EPYC).", "HSE06 DFPT permittivity and Born charges with their ground state (14 atoms, 140 k-points, further k-points of its own for the field's response, spin-polarised): 49 min on 32 vCPUs (AMD EPYC).", "Together these used 84 vCPU-hours."]}}